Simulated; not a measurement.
{"formula": "FeTiTe", "space_group": "F-43m", "property": "spin–orbit splittings at the band edges", "method": {"name": "r²SCAN with spin–orbit coupling", "program": "dft", "known_error": "In our tests on 11 semiconductors with no atom heavier than tellurium, r²SCAN's split-off energies were typically 5% under the measured ones (in Carrier and Wei, arXiv:cond-mat/0403409), while its gaps are usually too narrow, and its spin splittings have had only one test against measurement (Sakano et al., arXiv:1205.3005)."}, "notes": ["The bands, and so the gap, were made self-consistent with spin–orbit coupling, with no atom moved.", "The remaining notes are on the crystal's structure and ground state.", "The gap in r²SCAN is typically 20 to 30% too narrow, by our tests.", "r²SCAN puts the magnetic metals Cr, Fe and Co too low in energy beside many of their compounds, so this crystal's energy above the hull may be too high."], "structure": {"cell": {"a": 5.844}, "sites": [["Fe", "4a", 0, 0, 0], ["Ti", "4c", 0.25, 0.25, 0.25], ["Te", "4d", 0.75, 0.75, 0.75]], "relaxed_in": "r²SCAN", "starting_structure": "a calculated one from the Materials Project"}, "values": {"r²SCAN_gap_without_the_coupling_eV": 1.28, "r²SCAN_gap_with_the_coupling_eV": 1.28, "valence_top_at": "L", "conduction_bottom_at": "X", "valence_spin_splitting_meV": 0, "valence_spin_splitting_coefficient_α_eV_Å": "under 0.05", "conduction_spin_splitting_meV": 0, "conduction_spin_splitting_coefficient_α_eV_Å": "under 0.05"}, "ground_state": {"method": "r²SCAN", "program": "dft", "energy_above_hull_meV_per_atom": 150, "magnetic_order": "none"}, "notes_on_the_results": {"notes": ["Without the coupling, neither edge is a threefold level that lies clear of the other bands, so no split-off energy is given.", "Spins at the valence edge: the band's two branches lie within 1 meV of each other. Near L they have no splitting that is linear in k, or one with a coefficient under 0.05 eV Å. The fit gives about 0.016, which is too small to be resolved here.", "Spins at the conduction edge: the band's two branches lie within 1 meV of each other. Near X they have no splitting that is linear in k, or one with a coefficient under 0.05 eV Å. The fit gives about 0.005, which is too small to be resolved here."]}, "run_times": {"this_property": ["r²SCAN+SOC single point with band energies (3 atoms, 6×6×6 k-mesh, with a search for the band edges over many further k-points): 10 s on 4 vCPUs (AMD EPYC)."]}}